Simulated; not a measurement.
{"material": "amorphous B₀.₉Ba₀.₁O₁.₂₄N₀.₁₄ on Ga₂AsSb", "family": "amorphous insulators on silicon, germanium and other cubic channels", "design": {"channel": "Ga2AsSb", "host": "B", "guest": "Ba", "share": 0.1, "nitrogen": 0.1}, "what": "one cell of amorphous B₀.₉Ba₀.₁O₁.₂₄N₀.₁₄", "formula": "Ba5B49N7O68", "method": "Quenched from the melt with the learned potential PET-MAD, which also gave the vibrations, and relaxed with its cell in r²SCAN (our DFT code). The gap with vibrations is from one snapshot, so its difference from the gap at rest is noisy. A gap is at Γ. It passes over one filled level for every 20 anions, and up to as many empty ones that are spread over fewer than ten atoms. The optical permittivity is from r²SCAN in VASP.", "check_against_measurements": {"summary": "This method failed its check, against internal photoemission from one group on 12 channels and photoemission from seven groups on silicon. Between channels, a change in the insulator's conduction edge over the channel's valence edge was 0.68 eV off (root mean square), where 0.5 was allowed and predicting no change gives 0.70. A change of insulator was 0.69 eV off for electrons, against 0.64, and 0.87 for holes, against 0.92. Without silica, both were about twice as far off as predicting no change. Against internal photoemission, the conduction edges of insulators other than silica lay 0.5 eV too low on silicon, on average, and 0.5 eV too high on germanium. Barriers for holes were 0.7 eV too high on average, and Al₂O₃'s and HfO₂'s on silicon 0.9 to 2.3 eV too high. Nine of the alloy channels weren't compared, SiGe among them. The channel's gap, which the barrier for electrons subtracts, is unchecked, as are the density, the permittivity and the bonds.", "properties": {}}, "caveats": ["By our own rule, a cell is partly crystallised if its cations' strongest Bragg peak is over half a perfect crystal's. Glassy ones have 0.15 to 0.4 of it, and some lie between.", "The hybrid's gaps of these glasses can miss those of real films by about 2 eV either way. Silica's is 9.9 eV against a measured 8.9 (Afanas'ev and Stesmans, 2000)."], "quench_ps": 14.4, "partly_crystallised": false, "density_g_cm3": 2.29, "optical_permittivity_zz": 2.239, "gap_ev": {"r2scan": 4.5, "hse06": 5.552, "dielectric_dependent_pbe0": 8.103, "dielectric_dependent_pbe0_with_vibrations": 7.653}, "cations": {"B": {"anions_around": 2.98, "median_bond_angstrom": 1.379}, "Ba": {"anions_around": 6.8, "median_bond_angstrom": 2.822}}, "largest_force_left_ev_angstrom": 0.354, "structure_from_learned_potential": {"lattice_angstrom": [[12.263, 0.0, 0.0], [0.0, 12.263, 0.0], [0.0, 0.0, 12.263]], "sites_fractional": [["O", 0.4472, 0.4334, 0.6203], ["O", 0.4489, 0.0119, 0.1383], ["O", 0.6801, 0.6577, 0.3889], ["O", 0.7513, 0.2516, 0.7611], ["B", 0.6649, 0.1405, 0.0248], ["O", 0.9384, 0.8879, 0.7905], ["O", 0.1306, 0.3312, 0.5428], ["Ba", 0.9424, 0.0313, 0.0758], ["O", 0.1742, 0.1975, 0.6697], ["B", 0.3282, 0.6267, 0.8133], ["Ba", 0.0123, 0.876, 0.505], ["B", 0.4029, 0.2813, 0.2438], ["Ba", 0.9437, 0.2151, 0.625], ["B", 0.7077, 0.3441, 0.7107], ["B", 0.7504, 0.741, 0.6488], ["B", 0.4383, 0.6601, 0.314], ["N", 0.8564, 0.0131, 0.6506], ["O", 0.0229, 0.6124, 0.9844], ["B", 0.2076, 0.2545, 0.5825], ["B", 0.9605, 0.3294, 0.0172], ["O", 0.9855, 0.0759, 0.7794], ["O", 0.6832, 0.3314, 0.9205], ["O", 0.3373, 0.1854, 0.7842], ["O", 0.5051, 0.6253, 0.2275], ["B", 0.4833, 0.1155, 0.1216], ["B", 0.3186, 0.2996, 0.4296], ["O", 0.3006, 0.2391, 0.523], ["Ba", 0.5094, 0.8384, 0.8097], ["O", 0.4879, 0.6513, 0.4177], ["O", 0.0291, 0.3918, 0.077], ["O", 0.6181, 0.5293, 0.6264], ["B", 0.2258, 0.1407, 0.7641], ["O", 0.6131, 0.4708, 0.2728], ["O", 0.2294, 0.5707, 0.8323], ["B", 0.6578, 0.2086, 0.3965], ["B", 0.0737, 0.0616, 0.8488], ["O", 0.6881, 0.1475, 0.3057], ["N", 0.587, 0.8228, 0.4465], ["O", 0.7729, 0.4322, 0.6891], ["O", 0.0017, 0.2391, 0.962], ["B", 0.3744, 0.483, 0.6873], ["B", 0.1412, 0.3793, 0.0635], ["O", 0.6022, 0.3424, 0.6789], ["O", 0.2273, 0.9165, 0.5802], ["N", 0.3409, 0.7089, 0.2897], ["O", 0.8526, 0.3513, 0.0099], ["B", 0.701, 0.8828, 0.1346], ["O", 0.9987, 0.6177, 0.7909], ["B", 0.7707, 0.7148, 0.3571], ["O", 0.6812, 0.6168, 0.1592], ["O", 0.0846, 0.9638, 0.899], ["O", 0.556, 0.1332, 0.0342], ["B", 0.5827, 0.7072, 0.4211], ["O", 0.3874, 0.2588, 0.3536], ["B", 0.0289, 0.6691, 0.8875], ["O", 0.7317, 0.1401, 0.1159], ["O", 0.1194, 0.8692, 0.7262], ["B", 0.0338, 0.5509, 0.5337], ["O", 0.777, 0.8242, 0.3822], ["O", 0.6637, 0.7597, 0.7071], ["B", 0.6286, 0.0446, 0.5001], ["B", 0.6938, 0.8706, 0.443], ["O", 0.7051, 0.4788, 0.0329], ["O", 0.0576, 0.9518, 0.214], ["O", 0.3495, 0.7206, 0.8582], ["O", 0.2733, 0.4351, 0.7002], ["B", 0.2885, 0.8677, 0.5008], ["B", 0.1977, 0.9376, 0.6885], ["O", 0.1168, 0.5132, 0.4724], ["O", 0.4505, 0.1994, 0.1834], ["B", 0.7274, 0.5307, 0.6501], ["B", 0.5004, 0.8952, 0.4815], ["O", 0.9999, 0.791, 0.305], ["O", 0.8135, 0.8236, 0.5991], ["O", 0.2402, 0.0244, 0.7405], ["B", 0.6511, 0.3701, 0.286], ["B", 0.3232, 0.4392, 0.1242], ["O", 0.3827, 0.3784, 0.2005], ["B", 0.7069, 0.1994, 0.2091], ["B", 0.7925, 0.9393, 0.5937], ["B", 0.9515, 0.6261, 0.0689], ["N", 0.7165, 0.9675, 0.5057], ["O", 0.2083, 0.4238, 0.1358], ["O", 0.2609, 0.3964, 0.4161], ["O", 0.0949, 0.4463, 0.7718], ["B", 0.9204, 0.9858, 0.741], ["O", 0.5235, 0.005, 0.4933], ["O", 0.6428, 0.1567, 0.4929], ["B", 0.2012, 0.4817, 0.7726], ["B", 0.9644, 0.1298, 0.3427], ["O", 0.0611, 0.7732, 0.8917], ["B", 0.05, 0.8702, 0.8282], ["B", 0.1143, 0.2381, 0.9303], ["O", 0.9903, 0.1034, 0.4395], ["O", 0.2279, 0.8281, 0.4161], ["O", 0.9922, 0.6611, 0.1663], ["B", 0.0209, 0.5236, 0.7366], ["O", 0.6022, 0.9008, 0.1633], ["B", 0.5989, 0.5686, 0.2199], ["O", 0.9713, 0.6467, 0.5136], ["O", 0.4959, 0.054, 0.7801], ["N", 0.9742, 0.5104, 0.6286], ["O", 0.6924, 0.3094, 0.1994], ["O", 0.8523, 0.6641, 0.3018], ["O", 0.6456, 0.3196, 0.3874], ["O", 0.1803, 0.8015, 0.2333], ["O", 0.1792, 0.3165, 0.9767], ["B", 0.4178, 0.1179, 0.7808], ["B", 0.7177, 0.2383, 0.868], ["B", 0.0812, 0.8536, 0.2457], ["O", 0.4013, 0.5759, 0.741], ["B", 0.7465, 0.5684, 0.0847], ["N", 0.7944, 0.6258, 0.6292], ["O", 0.4725, 0.8527, 0.0239], ["O", 0.7978, 0.8738, 0.1078], ["O", 0.9334, 0.1612, 0.2505], ["O", 0.8433, 0.6097, 0.0514], ["N", 0.1482, 0.1527, 0.8619], ["O", 0.3633, 0.5103, 0.0573], ["O", 0.7161, 0.1419, 0.9229], ["B", 0.5561, 0.4372, 0.6393], ["B", 0.9025, 0.6023, 0.5975], ["O", 0.399, 0.8588, 0.5071], ["Ba", 0.3029, 0.7013, 0.0682], ["B", 0.5016, 0.9185, 0.1007], ["B", 0.1698, 0.4136, 0.477], ["B", 0.2557, 0.7749, 0.3152], ["B", 0.75, 0.3888, 0.99], ["B", 0.9465, 0.7055, 0.2581]]}, "structure_after_r2scan": {"lattice_angstrom": [[12.678, -0.09, 0.809], [-0.09, 11.701, 0.464], [0.809, 0.464, 11.815]], "sites_fractional": [["O", 0.4608, 0.4262, 0.6552], ["O", 0.4126, 0.9851, 0.1333], ["O", 0.6438, 0.7003, 0.3369], ["O", 0.7598, 0.2368, 0.7642], ["B", 0.6631, 0.1293, 0.052], ["O", 0.916, 0.8926, 0.8149], ["O", 0.1566, 0.3545, 0.5269], ["Ba", 0.9239, 0.0084, 0.1236], ["O", 0.1867, 0.1975, 0.6504], ["B", 0.3007, 0.6458, 0.7939], ["Ba", 0.0338, 0.907, 0.5102], ["B", 0.4248, 0.2879, 0.1994], ["Ba", 0.9644, 0.2518, 0.6283], ["B", 0.7129, 0.328, 0.7128], ["B", 0.7639, 0.7349, 0.6444], ["B", 0.417, 0.6808, 0.2886], ["N", 0.863, 0.0252, 0.6556], ["O", 0.9973, 0.5651, 0.9766], ["B", 0.2272, 0.2698, 0.5622], ["B", 0.001, 0.3085, 0.0771], ["O", 0.9799, 0.0858, 0.785], ["O", 0.8376, 0.301, 0.9176], ["O", 0.3326, 0.1766, 0.7655], ["O", 0.4782, 0.6105, 0.2193], ["B", 0.4615, 0.0887, 0.1283], ["B", 0.3468, 0.3368, 0.3974], ["O", 0.3233, 0.2639, 0.4947], ["Ba", 0.5024, 0.8125, 0.8063], ["O", 0.4575, 0.7164, 0.3861], ["O", 0.0796, 0.3659, 0.1185], ["O", 0.6291, 0.5253, 0.6301], ["B", 0.2255, 0.1324, 0.7504], ["O", 0.5974, 0.4812, 0.2958], ["O", 0.2061, 0.5778, 0.8199], ["B", 0.6735, 0.2197, 0.4375], ["B", 0.0574, 0.0627, 0.8558], ["O", 0.6998, 0.1535, 0.3454], ["N", 0.5773, 0.8514, 0.454], ["O", 0.7798, 0.4124, 0.6527], ["O", 0.0265, 0.2186, 0.0094], ["B", 0.3764, 0.4876, 0.6951], ["B", 0.1824, 0.3612, 0.0642], ["O", 0.6061, 0.3378, 0.7237], ["O", 0.2338, 0.869, 0.5948], ["N", 0.3212, 0.7192, 0.2585], ["O", 0.9007, 0.3546, 0.0879], ["B", 0.6528, 0.8626, 0.1404], ["O", 0.9925, 0.6179, 0.7795], ["B", 0.7466, 0.7271, 0.3493], ["O", 0.6427, 0.582, 0.1113], ["O", 0.0535, 0.9591, 0.9178], ["O", 0.5589, 0.1067, 0.0614], ["B", 0.5568, 0.7531, 0.3926], ["O", 0.4223, 0.3114, 0.3127], ["B", 0.0075, 0.6496, 0.8867], ["O", 0.7168, 0.1371, 0.1459], ["O", 0.096, 0.8698, 0.7383], ["B", 0.0508, 0.5722, 0.5075], ["O", 0.7668, 0.8135, 0.4153], ["O", 0.6703, 0.7457, 0.701], ["B", 0.64, 0.0522, 0.5449], ["B", 0.6854, 0.8726, 0.4739], ["O", 0.7466, 0.4358, 0.0261], ["O", 0.0532, 0.9611, 0.2825], ["O", 0.3078, 0.7465, 0.8321], ["O", 0.2774, 0.4343, 0.702], ["B", 0.2956, 0.8802, 0.49], ["B", 0.1926, 0.9181, 0.6957], ["O", 0.1406, 0.5451, 0.4437], ["O", 0.4155, 0.1732, 0.186], ["B", 0.7368, 0.5212, 0.6309], ["B", 0.4992, 0.9356, 0.4869], ["O", 0.9621, 0.8015, 0.2405], ["O", 0.8378, 0.8269, 0.6142], ["O", 0.2385, 0.0123, 0.727], ["B", 0.6288, 0.3744, 0.3122], ["B", 0.3684, 0.4423, 0.059], ["O", 0.4378, 0.3683, 0.1109], ["B", 0.6864, 0.1981, 0.2388], ["B", 0.803, 0.9415, 0.6115], ["B", 0.9341, 0.5923, 0.0735], ["N", 0.712, 0.9596, 0.5462], ["O", 0.2584, 0.4186, 0.1061], ["O", 0.2905, 0.4369, 0.3857], ["O", 0.0917, 0.4439, 0.7543], ["B", 0.9128, 0.995, 0.752], ["O", 0.5361, 0.0341, 0.5262], ["O", 0.6706, 0.1674, 0.5439], ["B", 0.193, 0.4831, 0.763], ["B", 0.9862, 0.159, 0.3417], ["O", 0.0216, 0.7579, 0.9121], ["B", 0.02, 0.867, 0.8464], ["B", 0.129, 0.222, 0.9414], ["O", 0.0168, 0.1464, 0.4394], ["O", 0.2395, 0.8516, 0.4039], ["O", 0.9772, 0.6192, 0.1682], ["B", 0.0216, 0.5255, 0.7215], ["O", 0.5521, 0.856, 0.1496], ["B", 0.5721, 0.5582, 0.209], ["O", 0.9848, 0.6651, 0.4832], ["O", 0.4838, 0.0416, 0.7845], ["N", 0.9866, 0.5192, 0.6104], ["O", 0.6435, 0.3032, 0.223], ["O", 0.825, 0.6622, 0.2974], ["O", 0.6511, 0.3329, 0.4191], ["O", 0.1443, 0.7816, 0.2634], ["O", 0.2026, 0.3001, 0.9683], ["B", 0.4098, 0.1077, 0.7735], ["B", 0.771, 0.2251, 0.8785], ["B", 0.0586, 0.8517, 0.2633], ["O", 0.385, 0.597, 0.7252], ["B", 0.739, 0.5404, 0.0724], ["N", 0.8047, 0.6211, 0.6089], ["O", 0.4284, 0.8242, 0.0181], ["O", 0.7501, 0.8764, 0.1349], ["O", 0.9483, 0.1785, 0.2495], ["O", 0.8271, 0.6075, 0.0725], ["N", 0.1429, 0.1464, 0.8558], ["O", 0.3923, 0.5294, 0.9851], ["O", 0.72, 0.1364, 0.9451], ["B", 0.5647, 0.4321, 0.6687], ["B", 0.9136, 0.6076, 0.5748], ["O", 0.3952, 0.9254, 0.4745], ["Ba", 0.257, 0.6798, 0.059], ["B", 0.4574, 0.8856, 0.0947], ["B", 0.1963, 0.445, 0.4525], ["B", 0.2428, 0.7852, 0.3089], ["B", 0.8293, 0.3635, 0.0121], ["B", 0.922, 0.6931, 0.2388]]}, "run_times": ["r²SCAN and HSE06 on the channel's crystal in our DFT code (8 atoms): 91 s on 16 vCPUs (AMD EPYC).", "melt, quench and vibrations of the glass with PET-MAD, 6 runs (129 atoms): 4,871 to 5,123 s each on 4 vCPUs (AMD EPYC).", "r²SCAN relaxation of the glass in our DFT code, 6 runs (129 atoms): 512 to 1,041 s each on 16 vCPUs (AMD EPYC, Intel Xeon).", "levels of the glass in our DFT code, once with HSE06 and twice with dielectric-dependent PBE0, 6 runs (129 atoms): 366 to 731 s each on 16 vCPUs (AMD EPYC, Intel Xeon).", "melt and quench of the insulator on the channel with PET-MAD, 10 runs (280 atoms): 645 to 3,245 s each on 16 vCPUs (AMD EPYC, Intel Xeon).", "r²SCAN relaxation of the stack in our DFT code, 10 runs (280 atoms): 314 to 651 s each on 16 vCPUs (AMD EPYC, Intel Xeon)."]}